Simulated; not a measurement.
{"formula": "DyNiC2", "space_group": "Amm2", "property": "electric field gradients and quadrupole couplings", "method": {"name": "r²SCAN", "program": "our DFT code", "known_error": "In our tests on 74 crystals, 83 quadrupole couplings of various elements lay typically 10% from the measured ones, and within 25% four times in five, though small ones can be far off."}, "notes": ["The gradients are for atoms at rest. Vzz is the tensor's principal value of largest size. A coupling is the size of eQVzz/h, for the isotope's tabulated quadrupole moment Q (Stone, IAEA, INDC(NDS)-0833, 2021).", "The gradient at Ni is less sure than the known error says. In our repeats of gradients over 0.3 × 10²¹ V/m² that passed our other checks, our DFT code's and VASP's sizes differed by over a quarter at 17 of 48 sites of Ni and 12 of 44 of Ir, against 4% of all others.", "In our tests on five metals of lanthanides with 4f in the core, each relaxed in both codes, our DFT code's and VASP's gradients at atoms other than the lanthanide and Pt differed by up to a quarter, and small ones and their asymmetries by more.", "Any hyperfine field from the 4f moments of Dy is left out.", "The remaining notes are on the crystal's structure and ground state.", "Dy is calculated as trivalent, with its 4f electrons held in the core, so their moment and levels are left out. Its PAW file is pslibrary's, regenerated with an added f projector that was set by agreement with VASP."], "caution": "Some of these results are doubtful; see the notes after them.", "structure": {"cell": {"a": 3.591, "b": 4.477, "c": 5.975}, "sites": [["Dy", "2a", 0, 0, 0], ["Ni", "2b", 0.5, 0, 0.3904], ["C", "4e", 0.5, 0.1527, 0.6999]], "relaxed_in": "r²SCAN", "starting_structure": "a measured one from the Crystallography Open Database"}, "values": {"sites": {"Dy": {"Vzz_1e21_V_per_m2": null}, "Ni": {"Vzz_1e21_V_per_m2": -0.9, "asymmetry": 0.74, "Vzz_axis": "along c", "isotope": "61Ni", "quadrupole_coupling_size_MHz": 3.54, "highest_NQR_line_MHz": 1.92}, "C": {"Vzz_1e21_V_per_m2": -2.82, "asymmetry": 0.27}}}, "ground_state": {"method": "r²SCAN", "program": "our DFT code", "energy_above_hull_meV_per_atom": 0, "magnetic_order_without_4f_moments": "none"}, "notes_on_the_results": {"notes": ["In 10²¹ V/m², Vzz comes out as +3.76 (asymmetry 0.90) at Dy. That isn't given as a value, since the 4f electrons are frozen as a round shell, which leaves out their own gradient.", "By Löwdin's projections, Ni's d orbitals hold 8.70 electrons, and dxy + dx²−y² − (dxz + dyz)/2 − dz² is +0.15, with z along the axis of Vzz. These counts move charge from anions to cations, so they compare only between sites with like neighbours, and to about 0.03 electron. A positive imbalance makes Vzz more positive, but uneven p orbitals, which aren't counted, often outweigh it.", "At C, a coarser mesh of k-points may change the gradient by up to a quarter, or by 0.04 × 10²¹ V/m² where it is small.", "Where the asymmetry is near 1, Vzz's sign and axis say little."]}, "run_times": {"this_property": ["Our DFT code, r²SCAN single point with electric field gradients, 2 runs (4 atoms): 16 s (8,424 k-points) and 33 s (21,250 k-points) on 16 vCPUs (AMD EPYC).", "Our DFT code, r²SCAN single point (4 atoms, 4,500 k-points): 42 s on 4 vCPUs (AMD EPYC).", "Together these used 16 vCPU-minutes."]}}